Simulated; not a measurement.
{"formula": "CaSe", "space_group": "Fm-3m", "property": "the electronic and static permittivities, Born charges and optical vibrations at Γ", "method": {"name": "the dielectric response, starting from the crystal as relaxed in r²SCAN0", "program": "our DFT code", "run_in": "r²SCAN0", "by_quantity": ["birefringence: r²SCAN0, of the electrons alone, at long wavelengths; in size", "refractive index: r²SCAN0, of the electrons alone, at long wavelengths"], "in_general": "Perturbation theory gives the electronic permittivity and, except in most magnets, the Born charges. Where it can't take the ground state's functional, another stands in. Harmonic vibrations give the ions' part. Against measurements, r²SCAN's electronic permittivity was typically 5% off (HSE06's 2%), at worst 31% high or 66% low, and the top frequency 3%. Across 120 crystals, r²SCAN's static permittivity was typically 4% off below 20, and 21% above. Our DFT code gives the electrons' response and force constants. A repeat uses VASP. Our own scripts take slopes where runs give only forces or Berry phases, impose symmetry and sum rules, find the modes, and apply Gonze and Lee's formulas.", "caveats": ["Our DFT code calculated the response to a field and the vibrations at Γ by perturbation theory in r²SCAN0, for the relaxed crystal. The field's k-mesh was a little too coarse. So the response is corrected by two thirds of the change that r²SCAN shows from that mesh to a converged one, since HSE06's electronic permittivity changed by about that share in our tests."]}, "values": {"electronic_permittivity": 4.68, "static_permittivity": 10.3, "refractive_index": 2.163, "birefringence": 0, "lowest_optical_vibration_at_Γ_in_cm⁻¹": 183, "highest_vibration_at_Γ_without_the_longitudinal_shift_in_cm⁻¹": 183, "highest_vibration_at_Γ_with_the_longitudinal_shift_in_cm⁻¹": 271}, "structure": {"cell": {"a": 5.935}, "sites": [["Ca", "4a", 0, 0, 0], ["Se", "4b", 0.5, 0.5, 0.5]], "relaxed_in": "r²SCAN0", "starting_structure": "a measured one from the Crystallography Open Database"}, "notes_on_the_results": {"notes": ["Our DFT code calculated the response to a field and the vibrations at Γ by perturbation theory in r²SCAN0, for the relaxed crystal. The field's k-mesh was a little too coarse. So the response is corrected by two thirds of the change that r²SCAN shows from that mesh to a converged one, since HSE06's electronic permittivity changed by about that share in our tests. Uncorrected, its mean is 4.66.", "Electronic permittivity ε∞, with the ions held: 4.68. Well below the gap and above the vibrations, the mean gives a refractive index of 2.163.", "Born charges in e, as means over directions: Ca +2.29, Se −2.29.", "Static permittivity, with the ions free and the cell held: 10.3. The ions' part comes from the vibration at 183 cm⁻¹, whose kinetic energy is 66% Ca and 34% Se.", "Optical vibrations at Γ, without the longitudinal shift, in cm⁻¹: 183* (×3). Those marked * are infrared-active. With the field that a long polar wave brings, the highest frequency in any direction is 271 cm⁻¹."]}, "run_times": {"this_calculation": ["Our DFT code, r²SCAN0 DFPT Γ-point phonons with their ground state (2 atoms, 6×6×6 k-mesh): 22 s on 16 vCPUs (Intel Xeon).", "Our DFT code, r²SCAN0 single point (2 atoms, 4×4×4 k-mesh): 6 s on 16 vCPUs (Intel Xeon).", "Our DFT code, r²SCAN0 DFPT permittivity and Born charges with their ground state, 2 runs (2 atoms): 13 s (6×6×6 k-mesh) and 19 s (4×4×4 k-mesh) on 16 vCPUs (Intel Xeon).", "Our DFT code, r²SCAN DFPT permittivity and Born charges with their ground state, 2 runs (2 atoms, 6×6×6 k-mesh): 6 s and 19 s (6×6×6 k-mesh for the field's response in a reduced basis) on 4 vCPUs (Intel Xeon).", "Together these used 18 vCPU-minutes."]}}